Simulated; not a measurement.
{"formula": "Li3Sc2PuTe6", "space_group": "C2/m", "property": "relaxed structure and formation energy", "method": {"name": "r²SCAN+rVV10", "program": "dft", "known_error": "On compounds of Pa to Cm in our tests, with or without rVV10, it missed over 50 measured formation enthalpies by 0.07 to 0.08 eV per atom and 147 volumes by 2.2% on average."}, "notes": ["A learned potential took the relaxation's first steps, and DFT finished it. No distortion of lower symmetry was looked for, except any that an order of spins or orbitals brings, so the crystal may be unstable against one.", "The values with spin–orbit coupling rest on a further run, with no atom moved and the spins started along c. All the others leave it out. With Pa to Cm we haven't tested the coupling's effect on the formation energy against measurement, and it can differ much between functionals and between programs.", "The hull is built from a list of measured and predicted phases of these elements, in the same method. Most of those were relaxed by a learned potential and then loosely by DFT, which in a few left the potential's cell as it was.", "In our tests the cohesive energies of 22 transition metals missed by 0.4 eV per atom on average, and a compound carries its elements' errors in proportion.", "In our tests the cohesive energies of Th to Cm missed by up to 1 eV per atom.", "The density takes Pu's mass number as 244.", "A label such as Li1 counts that element's sites, in the structure's order.", "The formation energy is relative to bcc Li, hcp Sc (ferromagnetic in r²SCAN+rVV10, unlike the real metal; the moments lower that metal by about 40 meV per Sc atom), distorted δ-Pu (not its usual form, antiferromagnetic in r²SCAN+rVV10, unlike the real metal) and trigonal Te.", "Our list of phases has no other structure of this formula, so none was compared.", "A partly filled 5f shell has several states in r²SCAN, and a calculation can end in one that is up to 0.1 eV per atom above the lowest, with another gap and another ranking of the magnetic orders.", "The moments on plutonium are the spins alone, without the orbital moment, which opposes the spin and is usually as large or larger. The real moments on plutonium, and their order, may be quite different, or they may vanish. With five 5f electrons plutonium's real moment is about 1 μB at most, and with six it is zero, so a larger spin here doesn't mean a larger real moment.", "Plutonium has no stable isotope, so this crystal is radioactive.", "Its gap is called direct or indirect in the zone of the magnetic cell, which is twice as large as the crystal's primitive cell and folds its bands.", "With moments on an open 5f shell, the gap in r²SCAN+rVV10 was typically one to two thirds of HSE06's in our tests, both without spin–orbit coupling, which may narrow them.", "r²SCAN+rVV10 can choose the wrong magnetic order, or give one to a crystal that really has none."], "caution": "Some of these results are doubtful; see the notes after them.", "values": {"formation_energy_eV_per_atom": -1.352, "energy_above_hull_meV_per_atom": 20, "cohesive_energy_eV_per_atom": 4.02, "band_gap_eV": 0.65, "gap_is_direct": false, "least_direct_gap_eV": 0.81, "density_g_per_cm3": 5.73, "volume_Å3_per_atom": 27.05, "magnetic_order": "antiferromagnetic", "kind_of_order_is_decided_in_this_method": true, "net_moment_μB_per_formula_unit": 0.0, "formation_energy_with_spin_orbit_eV_per_atom": -1.338, "band_gap_with_spin_orbit_eV": 0.57, "dimensions_of_bonding": 3, "is_polar": false, "nearest_neighbours_Å": {"Li–Te": 2.91, "Sc–Te": 2.94, "Pu–Te": 3.1}, "neighbours": {"Li1": "6 Te (2 at 2.91 and 4 at 3.07 Å) [LiTe₆ octahedron, angles 86 to 94°]", "Li2": "6 Te (2 at 2.95, 2 at 3.01 and 2 at 3.07 Å) [LiTe₆ octahedron, angles 87 to 94°]", "Sc": "6 Te (2 at 2.94, 2 at 2.95 and 2 at 2.96 Å) [ScTe₆ octahedron, angles 87 to 94°]", "Pu": "6 Te at 3.10 Å [PuTe₆ octahedron]", "Te1": "3 Li (1 at 2.91 and 2 at 3.01 Å), 2 Sc at 2.96 Å and 1 Pu at 3.10 Å", "Te2": "2 Sc at 2.94 and 2.95 Å, 3 Li (1 at 2.95 and 2 at 3.07 Å) and 1 Pu at 3.10 Å"}, "lowest_mixture_of_other_formulas": [{"formula": "LiScTe2", "space_group": "P-3m1", "share_of_atoms": 0.667, "formation_energy_eV_per_atom": -1.395, "structure_is_from": "OQMD"}, {"formula": "Pu2Te3", "space_group": "Pnma", "share_of_atoms": 0.208, "formation_energy_eV_per_atom": -1.416, "structure_is_by_analogy": true}, {"formula": "Li2Te", "space_group": "Fm-3m", "share_of_atoms": 0.125, "formation_energy_eV_per_atom": -1.178, "structure_is_from": "the Materials Project"}], "energy_above_that_mixture_meV_per_atom": 20}, "structure": {"cell": {"a": 7.334, "b": 12.786, "c": 7.353, "beta": 109.7}, "sites": [["Li", "2a", 0, 0, 0], ["Li", "4g", 0, 0.3383, 0], ["Sc", "4h", 0, 0.1672, 0.5], ["Pu", "2d", 0, 0.5, 0.5], ["Te", "4i", 0.2332, 0, 0.749], ["Te", "8j", 0.242, 0.1755, 0.2517]], "relaxed_in": "r²SCAN+rVV10", "before_relaxation": {"source": "a calculated one from the Alexandria database", "space_group": "C2/m", "cell": {"a": 7.359, "b": 12.752, "c": 7.389, "beta": 109.46}, "sites": [["Li", "2a", 0, 0, 0], ["Li", "4g", 0, 0.3379, 0], ["Sc", "4h", 0, 0.1672, 0.5], ["Pu", "2d", 0, 0.5, 0.5], ["Te", "4i", 0.2343, 0, 0.7491], ["Te", "8j", 0.2424, 0.1744, 0.2511]]}}, "notes_on_the_results": {"notes": ["Through its 6 Te, each Li shares edges with 6 Li, 4 Sc and 2 Pu, and corners with 4 Sc and 2 Pu. Through its 6 Te, Sc shares edges with 6 Li, 3 Sc and 3 Pu, and corners with 6 Li. Through its 6 Te, Pu shares edges with 6 Li and 6 Sc, and corners with 6 Li.", "Spin–orbit coupling changes the gap by at most a third, and on average narrows the direct gaps by under a third of the least one, so the bands are taken not to be inverted by it. Its band edges weren't searched for again with spin–orbit coupling, so its gap with that may be too wide."]}, "run_times": {"relaxation_and_ground_state": ["The learned potential PET-OMat, first guess at the structure, which DFT may not use (12 atoms): 10 s on 4 vCPUs (AMD EPYC).", "r²SCAN+rVV10 single point, 4 runs (12 atoms, spin-polarised): from 82 s (36 k-points, light settings) to 2.4 min (36 k-points) on 4 vCPUs (Intel Xeon), summing to 6.6 min.", "r²SCAN+rVV10 single point, 9 runs (spin-polarised): from 29 s (24 atoms, 20 k-points, light settings) to 10 min (24 atoms, 72 k-points) on 16 vCPUs (Intel Xeon), summing to 18 min.", "r²SCAN+rVV10 relaxation (12 atoms, 4×4×4 k-mesh, spin-polarised, 7 steps): 4.3 min on 16 vCPUs (Intel Xeon).", "r²SCAN+rVV10 single point with band energies, 4 runs (24 atoms, spin-polarised): from 11 min (18 k-points, bands at 13 k-points) to 23 min (72 k-points, bands at 129 k-points) on 16 vCPUs (Intel Xeon), summing to 64 min.", "r²SCAN+rVV10+SOC single point with band energies (24 atoms, 18 k-points, bands at 13 k-points): 39 min on 16 vCPUs (Intel Xeon).", "Together these used 34 vCPU-hours."]}}